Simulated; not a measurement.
{"material": "amorphous Hf₃₃Al₂₅La₂₃Ti₁₉ oxide", "nominal_atomic_percent": {"Al": 9.06, "Hf": 11.96, "La": 8.33, "O": 63.77, "Ti": 6.88}, "how_its_cells_were_made": "The learned potential PET-MAD-S 1.6 cooled 6 melts of about 101 atoms (starting temperature 4100 to 4500 K) at 91 to 98 K/ps, with its pressure corrected to DFT's, to 45% of their starting temperature, and then to 300 K in a few ps. VASP, in r²SCAN+rVV10 without spin, then relaxed each glass's atoms and volume at 0 K. Springs kept the hot anions from pairing. So fast a quench leaves more disorder than a real glass has, and the composition may really crystallise or unmix.", "cell": "Number 3 of 6. One cell's values scatter about the glass's.", "atoms_in_the_cell": {"Al": 8, "Hf": 12, "La": 8, "O": 62, "Ti": 7}, "structure": {"method": "A learned potential's quench, last relaxed in r²SCAN+rVV10 by our DFT code.", "cubic_cell_side_angstrom": 10.746, "positions_angstrom": {"Al": [[10.18, 4.93, 10.1], [8.82, 10.71, 7.91], [8.97, 8.37, 6.12], [0.5, 8.76, 4.21], [3.62, 1.79, 1.21], [2.35, 2.57, 6.29], [7.23, 10.36, 10.33], [6.37, 9.81, 6.15]], "Hf": [[5.1, 4.86, 7.35], [4.29, 8.11, 8.08], [2.49, 3.16, 9.52], [4.8, 1.13, 8.46], [10.39, 2.49, 8.25], [4.17, 9.6, 0.39], [2.48, 7.04, 2.56], [1.16, 3.32, 2.09], [6.75, 1.71, 2.25], [4.74, 5.75, 10.63], [7.38, 2.92, 9.6], [7.41, 4.88, 1.51]], "La": [[6.19, 7.88, 3.04], [4.4, 4.26, 3.73], [0.35, 6.01, 7.23], [1.69, 10.18, 7.4], [7.57, 7.22, 9.02], [3.76, 0.02, 3.97], [10.17, 1.5, 4.87], [9.88, 7.46, 1.24]], "O": [[5.82, 1.86, 4.18], [7.76, 7.53, 5.12], [4.03, 6.74, 4.02], [10.71, 3.49, 3.77], [8.38, 8.81, 2.49], [3.6, 3.78, 6.05], [2.93, 1.9, 7.86], [4.18, 6.53, 6.66], [0.31, 1.48, 1.68], [2.59, 0.22, 0.92], [3.04, 2.26, 2.89], [6.41, 1.02, 9.67], [8.39, 1.14, 3.32], [10.69, 8.7, 5.85], [6.77, 5.59, 3.55], [5.91, 2.95, 7.89], [9.08, 3.97, 8.96], [3.59, 7.79, 10.16], [6.03, 9.14, 10.69], [9.45, 5.39, 5.37], [10.38, 0.56, 7.26], [1.17, 9.56, 9.68], [0.22, 7.27, 3.3], [7.73, 0.27, 1.1], [1.49, 7.76, 0.99], [2.25, 8.7, 4.04], [6.31, 6.51, 0.97], [10.22, 9.89, 0.85], [3.74, 4.63, 9.04], [10.52, 10.22, 3.6], [2.12, 1.02, 5.45], [0.65, 3.05, 6.57], [1.61, 6.36, 5.39], [5.73, 9.61, 4.54], [4.03, 1.86, 10.18], [3.7, 5.81, 1.55], [6.24, 4.44, 10.27], [5.01, 0.67, 1.69], [0.11, 4.24, 0.78], [7.01, 5.71, 7.11], [8.69, 5.77, 0.04], [2.69, 3.32, 0.72], [3.5, 9.06, 6.32], [8.19, 2.3, 5.98], [9.18, 5.47, 2.61], [5.36, 6.54, 8.85], [8.36, 9.62, 9.22], [7.91, 2.92, 0.82], [8.65, 1.52, 8.71], [3.94, 10.08, 8.89], [9.23, 7.36, 7.51], [1.64, 5.16, 2.98], [2.08, 7.67, 8.01], [5.86, 3.55, 2.07], [5.71, 0.66, 6.65], [0.84, 1.6, 9.64], [6.09, 4.19, 5.54], [6.07, 8.72, 7.49], [0.8, 4.18, 8.94], [4.03, 8.66, 2.08], [0.16, 6.61, 9.72], [8.17, 9.96, 6.41]], "Ti": [[6.46, 2.35, 5.87], [9.12, 10.43, 2.29], [0.8, 0.35, 0.36], [3.07, 7.4, 5.44], [7.59, 5.69, 5.33], [10.52, 5.36, 3.8], [1.61, 7.83, 9.84]]}}, "density": {"method": "The volume that VASP's r²SCAN+rVV10 gave after the learned potential's quench.", "known_error": "It was 4% from the measured density (root mean square) in 45 oxide glasses and dense films.", "g_per_cm3": 6.42}, "thermal_conductivity": {"method": "Calculated by the harmonic theory of Allen and Feldman, in r²SCAN+rVV10 without spin, by our plane-wave PAW DFT code. That relaxed the cell's atoms again at its volume, to 0.003 eV/Å, and found its force constants by perturbation theory, at 500 eV and Γ. They were interpolated to 4×4×4 wavevectors, with the long-ranged forces of the Born charges. A mode's diffusivity sums its couplings to the others by the heat flux, and we gave that sum's delta function a Gaussian's standard deviation of 1.2 meV, which is four spacings of the lower half of the modes. The modes have Bose–Einstein statistics, and the structure is frozen at every temperature. Anharmonicity, the long free paths of sound waves, any electrons' heat and a film's interfaces are left out.", "known_error": "It usually reads low, and it failed its check on films. For about 55 bulk oxide glasses at room temperature, it gave a median 0.8 of the measured value, and 0.65 to 1.1 for eight in ten. About a quarter of those were measured as diffusivities, which we multiplied by our own heat capacities. For 19 oxide and nitride films the median was 0.8 too, but that range was 0.5 to 1.6, and it predicted the changes between one laboratory's films no better than assuming none. In–Zn and In–Ga–Zn oxides read 0.45 to 0.75, and no oxide of Hf or Zr could be checked. Other temperatures are nearly unchecked, and the cold values can be much lower still, as Si₃N₄'s was at 100 K.", "at_300_k_w_per_m_k": 0.812, "along_x_y_and_z_at_300_k_w_per_m_k": [0.791, 0.796, 0.848], "by_temperature_w_per_m_k": {"100 K": 0.376, "150 K": 0.534, "200 K": 0.656, "250 K": 0.746, "300 K": 0.812, "400 K": 0.895, "500 K": 0.942, "600 K": 0.971}}, "dielectric_response": {"method": "Perturbation theory in r²SCAN+rVV10 by our DFT code, on a shifted 2×2×2 mesh, with the ions' part from the harmonic modes at Γ. One soft mode can dominate that part in a cell.", "known_error": "These weren't themselves checked against measurements. In 356 oxide cells both constants were a median 2% above those of a method in VASP, whose static constant erred by about 25% against measured oxides. That one was 1.6 to 1.8 times too high for five of nine films with much La or Zr, and only 0.4 to 0.6 of the four highest measured constants, those of Nb₂O₅, SrTa₂O₆, LaLuO₃ and a bismuth borate.", "electronic_dielectric_constant": 4.15, "static_dielectric_constant": 17.2, "mean_born_charges_e": {"Al": 2.9, "Hf": 4.91, "La": 4.27, "O": -2.38, "Ti": 4.49}}, "run_times": ["r²SCAN+rVV10 relaxation, perturbation theory with a field and Allen–Feldman sums in our DFT code (97 atoms): 589 s on 16 vCPUs (AMD EPYC)."]}